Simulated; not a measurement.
{"formula": "BaPtCuAl", "space_group": "R3m", "property": "orbital make-up of the electronic states", "method": {"name": "r²SCAN, with Löwdin's projections of the states", "program": "our DFT code", "known_error": "In our tests on 61 crystals, our DFT code and VASP agreed within 0.05 eV on a centre and 1 point on a share nine times in ten, but another choice of orbitals often changes a share by 10 to 60% of itself, and typically moves a centre by 0.1 eV, or by 0.3 for an early metal's d and 0.7 for a metal's p."}, "notes": ["Our DFT code projects the states on free atoms' orbitals, made orthogonal by Löwdin's method, and our own script averages over energy, so counts and shares are approximate.", "A shell's centre is the mean energy of the middle 80% of its filled states, over all its element's atoms, and its marks are the means around their 10% and 90% points. Its count includes its share of the bonds, so a formally empty shell has one too.", "Energies are from the Fermi level, and states are counted down to −12 eV, or −17 for Ba 5p and Al 3p. A shell may have gaps between its marks, so its centre is a mean and needn't be a level. Weight in a distant band can pull a mark far out, and the centre too.", "Densities of states are of both spins, and are converged to about 5%, except beside narrow peaks and in dips. Those at the Fermi level are averaged over about 0.1 eV, so beside a steep edge they take in its tail.", "The rest of the states lies in shells that aren't named, such as most elements' outer s, or in no orbital, as between the atoms. Most metals' empty p shells aren't projected on, so their neighbours' counts and shares take in part of that weight.", "The empty d shell of Ba is projected on for the shares, and not for the counts.", "The d shell of Ba is wide enough to take in part of the neighbours' states, so its weight at the Fermi level can be too high.", "These states are calculated without spin–orbit coupling, which would split Ba 5p and Pt 5d."], "values": {"filled_shells": {"Ba 5p": {"electrons_per_atom": 6.0, "centre_eV": -13.97, "lower_mark_eV": -14.2, "upper_mark_eV": -13.7}, "Pt 5d": {"electrons_per_atom": 9.2, "centre_eV": -3.51, "lower_mark_eV": -5.1, "upper_mark_eV": -2.0}, "Cu 3d": {"electrons_per_atom": 9.8, "centre_eV": -3.06, "lower_mark_eV": -4.3, "upper_mark_eV": -2.2}, "Al 3p": {"electrons_per_atom": 2.6, "centre_eV": -2.98, "lower_mark_eV": -6.3, "upper_mark_eV": -0.4}}, "states_at_the_fermi_level_per_eV_per_atom": 0.59, "mean_states_per_eV_per_atom_in_ranges_from_the_fermi_level": {"−1.5 to 0 eV": 0.41, "−0.3 to 0 eV": 0.45, "0 to 0.3 eV": 0.62, "0 to 1.5 eV": 0.58}, "shares_at_the_fermi_level_percent": {"Al 3p": 38, "Ba 5d": 25, "Pt 5d": 11, "Cu 3d": 5, "the rest": 22}, "states_at_the_fermi_level_per_eV_per_atom_of_its_element": {"Ba 5d": 0.58, "Pt 5d": 0.25, "Cu 3d": 0.11, "Al 3p": 0.9}}, "structure": {"cell": {"a": 4.364, "c": 17.084}, "sites": [["Ba", "3a", 0, 0, 0], ["Pt", "3a", 0, 0, 0.1918], ["Cu", "3a", 0, 0, 0.8133], ["Al", "3a", 0, 0, 0.5084]], "relaxed_in": "r²SCAN", "starting_structure": "a calculated one from the Alexandria database"}, "ground_state": {"method": "r²SCAN", "program": "our DFT code", "energy_above_hull_meV_per_atom": 26, "magnetic_order": "none"}, "notes_on_the_results": {"notes": ["Within 1.5 eV of the Fermi level the density of states, per eV and atom and averaged over about 0.1 eV, is highest (0.84) at +1.05 eV. Within 1.5 eV of the Fermi level it is lowest (0.36) at −0.95 eV."]}, "run_times": {"this_property": ["Our DFT code, r²SCAN single point with density of states, 2 runs (4 atoms, 10×10×10 k-mesh, 18×18×18 k-mesh for the density of states): 18 to 20 s each on 16 vCPUs (AMD EPYC).", "Of these, the runs added for the analysis of the shells (methods run: r²SCAN) used 5.3 vCPU-minutes.", "Of these, the runs added for the analysis of the Fermi level (methods run: r²SCAN) used 4.8 vCPU-minutes.", "A calculation may also rest on runs that weren't added for it."]}}